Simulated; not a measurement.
{"formula": "Sc2Re3Al", "space_group": "P6_3/mmc", "property": "Bader charges", "method": {"name": "r²SCAN, with Bader's analysis of the density", "program": "our DFT code", "known_error": "In our tests on over 100 crystals, our DFT code's and VASP's mean charges of an element differed by 0.01 e in the median, and by about 0.3 e at most, in perchlorates, where our DFT code's match a calculation with all the electrons."}, "notes": ["A Bader charge is not an oxidation state: in a salt it's usually smaller, and in an alloy it also counts how the atoms share the space.", "Our own script averages the atoms' charges, and gives any maximum of the density on a bond between two like atoms of a non-metal or metalloid to those atoms.", "Electrons between the atoms, as in an electride, count as an atom's unless the density has a maximum there.", "The values leave out spin–orbit coupling."], "structure": {"cell": {"a": 5.22, "c": 8.665}, "sites": [["Sc", "4f", "1/3", "2/3", 0.0664], ["Re", "6h", 0.8292, 0.6584, 0.25], ["Al", "2a", 0, 0, 0]], "relaxed_in": "r²SCAN", "starting_structure": "a calculated one from the Open Quantum Materials Database"}, "values": {"mean_charges_e": {"Sc": 1.55, "Re": -1.57, "Al": 1.59}, "mean_basin_volumes_Å3": {"Sc": 10.9, "Re": 24.2, "Al": 7.8}}, "ground_state": {"method": "r²SCAN", "program": "our DFT code", "energy_above_hull_meV_per_atom": 0, "magnetic_order": "none"}, "run_times": {"this_property": ["Our DFT code, r²SCAN single point with Bader charges (12 atoms, 600 k-points): 41 s on 4 vCPUs (Intel Xeon)."]}}